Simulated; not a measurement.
{"formula": "Ba3Ga3Si", "space_group": "Imm2", "property": "surface energy and work function", "of": {"face": "(0 1 1)", "terminations": ["Ba, with Ba at 0.90 Å, Ga at 1.83 Å and Si at 2.16 Å beneath it as cut", "Ba, with Ga at 0.95 Å and Ga at 1.27 Å beneath it as cut"]}, "method": {"name": "r²SCAN on a slab", "program": "dft", "known_error": "In our r²SCAN tests on four faces of Fe and Ni, work functions were 0.25 to 1.0 eV too low, and Fe's mean surface energy matched measurement; other magnets' are untested."}, "notes": ["The slab was started in the crystal's magnetic order, and no other was tried at the face.", "The surface stress is rough: in our test on one face of a metal, it went from 0.8 to 1.9 N/m with the mesh and the thickness.", "The slab's two sides differ, so its energy and stress are their means, and any pair of numbers is in the order of the terminations.", "The slab is bare and stoichiometric. A learned potential (PET-OMat) chose its cut and starting positions, from which r²SCAN relaxed it, with its middle held. A reconstruction may have been missed, and no other thickness was tried."], "caution": "The crystal's structure or ground state is in some doubt; see the notes after the results.", "values": {"mean_surface_energy_J_per_m2": 0.74, "work_function_eV": [2.39, 2.38], "mean_tensile_surface_stress_averaged_over_directions_N_per_m": 0.6, "outer_atoms_move_out_from_slab_middle_A": [{"Ba": -0.22}, {"Ba": -0.16}]}, "structure": {"cell": {"a": 4.354, "b": 5.026, "c": 20.439}, "sites": [["Ba", "2a", 0, 0, 0], ["Ba", "2a", 0, 0, 0.3603], ["Ba", "2b", 0, 0.5, 0.6768], ["Ga", "2a", 0, 0, 0.5511], ["Ga", "2a", 0, 0, 0.8061], ["Ga", "2b", 0, 0.5, 0.2403], ["Si", "2b", 0, 0.5, 0.1185]], "relaxed_in": "r²SCAN", "starting_structure": "a calculated one from the Alexandria database", "slab": {"atoms": 21, "thickness_A": 14.6, "surface_cell": {"a": 4.35, "b": 10.75, "gamma": 78.3}}}, "ground_state": {"method": "r²SCAN", "program": "dft", "energy_above_hull_meV_per_atom": 28, "magnetic_order": "ferromagnetic", "kind_of_order_is_decided_in_this_method": false}, "notes_on_the_results": {"notes": ["The cut breaks 19.6 Ba–Ga (3.49 to 3.65 Å), 8.7 Ba–Ba (4.22 to 4.38 Å) and 6.5 Ba–Si (3.49 to 3.53 Å) bonds per nm², for the two new faces together.", "Another cut of this face gives 0.72 J/m², as the mean of its two sides.", "The remaining notes are on the crystal's structure and ground state.", "The magnetic order is undecided, since no order with opposed spins was tried. DFT often gives a metal weak moments that the real one lacks, so this one's may not be real."]}, "run_times": {"this_property": ["The learned potential PET-OMat, first guess at the structure, which DFT may not use (7 atoms): 9 s on 4 vCPUs (AMD EPYC).", "The learned potential PET-OMat, screening and relaxations of candidate slabs, 3 runs (at most 96 atoms): from 53 s (1 face) to 2.9 min (13 faces) on 16 vCPUs (AMD EPYC), summing to 4.7 min.", "r²SCAN relaxation in a fixed cell, 5 runs (spin-polarised, cell with vacuum): from 70 s (14 atoms, 72 k-points, 4 steps) to 16 min (42 atoms, 16 k-points, 5 steps) on 16 vCPUs (Intel Xeon), summing to 43 min.", "r²SCAN single point, 9 runs (spin-polarised): from 2.0 min (14 atoms, 143 k-points, cell with vacuum) to 28 min (42 atoms, 36 k-points, cell with vacuum) on 16 vCPUs (Intel Xeon), summing to 65 min.", "Together these used 30 vCPU-hours.", "These runs were for 5 cuts of its faces together."]}}